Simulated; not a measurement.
{"formula": "Pb5Bi17O23(PO4)5", "space_group": "Cm", "property": "band gap", "method": {"name": "HSE06, without phonons or spin–orbit coupling, but for the values that name the coupling", "program": "dft", "known_error": "In our tests on 56 compounds of Tl, Pb or Bi, HSE06 without spin–orbit coupling missed the measured gap by 0.5 eV on average, and was usually too wide."}, "notes": ["HSE06's band edges were sought on its k-mesh, at points where the ground state's bands lie at or near their edges, and where its own levels pointed to a narrower gap. So a place that symmetry doesn't fix is usually taken from those bands, and is only rough.", "The change that spin–orbit coupling makes to the gap is from HSE06 made self-consistent with it.", "HSE06's band edges weren't searched for again with the coupling, so its gap with that may really be narrower.", "In our tests on 16 gaps under 4 eV, HSE06 with the coupling was 0.2 eV narrower than measured on average, and it can be 1 eV narrower in an ionic crystal.", "Coordinates of k are in the reciprocal axes of the conventional cell."], "caution": "The crystal's structure or ground state is in some doubt; see the notes after the results.", "values": {"band_gap_eV": 3.69, "gap_type": "indirect", "valence_top_at": "near k = (0.53, 0, −0.5)", "conduction_bottom_at": "Γ", "least_direct_gap_eV": 3.74, "least_direct_gap_at": "Γ", "band_gap_with_spin_orbit_eV": 3.41, "least_direct_gap_with_spin_orbit_eV": 3.47}, "structure": {"cell": {"a": 15.909, "b": 16.577, "c": 11.402, "beta": 133.15}, "sites": [["Pb", "2a", 0, 0, 0], ["Pb", "2a", 0.0103, 0, 0.6777], ["Pb", "2a", 0.3492, 0, 0.3387], ["Pb", "4b", 0.3495, 0.3315, 0.6906], ["Bi", "2a", 0.0179, 0, 0.3493], ["Bi", "2a", 0.3429, 0, 0.0021], ["Bi", "2a", 0.3667, 0, 0.682], ["Bi", "2a", 0.6887, 0, 0.6781], ["Bi", "2a", 0.705, 0, 0.3804], ["Bi", "4b", 0.0327, 0.3299, 0.6779], ["Bi", "4b", 0.0402, 0.3222, 0.0323], ["Bi", "4b", 0.1798, 0.1449, 0.0158], ["Bi", "4b", 0.1935, 0.1547, 0.3667], ["Bi", "4b", 0.3605, 0.3243, 0.3601], ["Bi", "4b", 0.3657, 0.3303, 0.0312], ["P", "2a", 0.6957, 0, 0.0472], ["P", "4b", 0.0054, 0.3422, 0.3241], ["P", "4b", 0.1927, 0.1534, 0.7077], ["O", "2a", 0.1925, 0, 0.4543], ["O", "2a", 0.2338, 0, 0.0428], ["O", "2a", 0.5934, 0, 0.8627], ["O", "2a", 0.7937, 0, 0.6286], ["O", "2a", 0.811, 0, 0.0895], ["O", "4b", 0.012, 0.0936, 0.2102], ["O", "4b", 0.0175, 0.0934, 0.841], ["O", "4b", 0.0281, 0.2687, 0.2669], ["O", "4b", 0.0629, 0.2788, 0.8821], ["O", "4b", 0.0787, 0.131, 0.5387], ["O", "4b", 0.114, 0.3939, 0.4447], ["O", "4b", 0.1893, 0.2392, 0.7568], ["O", "4b", 0.1912, 0.4242, 0.1233], ["O", "4b", 0.1961, 0.0899, 0.208], ["O", "4b", 0.1963, 0.2594, 0.2253], ["O", "4b", 0.2057, 0.0948, 0.829], ["O", "4b", 0.2965, 0.1412, 0.7255], ["O", "4b", 0.3077, 0.411, 0.8448], ["O", "4b", 0.3339, 0.4113, 0.4705], ["O", "4b", 0.3783, 0.0898, 0.5592], ["O", "4b", 0.4078, 0.2588, 0.5558], ["O", "4b", 0.4108, 0.1061, 0.1718], ["O", "4b", 0.4614, 0.2929, 0.9797], ["O", "4b", 0.4543, 0.1827, 0.3951]], "relaxed_in": "r²SCAN", "starting_structure": "a calculated one from the Materials Project"}, "ground_state": {"method": "r²SCAN", "program": "dft", "energy_above_hull_meV_per_atom": 11, "band_gap_eV": 3.02, "band_gap_with_spin_orbit_eV": 2.71, "magnetic_order": "none"}, "notes_on_the_results": {"notes": ["At their nearest, the two edges' k-points lie 0.28 Å⁻¹ apart.", "The remaining notes are on the crystal's structure and ground state.", "The crystal's relaxation moved far from the starting structure.", "The ground state's band edges weren't searched for again with spin–orbit coupling, so its gap with that may be too wide."]}, "run_times": {"this_property": ["HSE06 single point with band energies, 2 runs (70 atoms, 4 k-points): 1.9 min (bands at 1 k-point) and 2.3 min (bands at 5 k-points) on 32 vCPUs (Intel Xeon).", "HSE06+SOC single point with band energies (70 atoms, 4 k-points, bands at 1 k-point): 12 min on 32 vCPUs (Intel Xeon).", "Together these used 8.4 vCPU-hours."]}}